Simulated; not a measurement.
{"material": "amorphous SiO₂/largely crystalline HfO₂ with an oxide layer of 75% Pb and 25% Ta", "family": "dipole layers between amorphous silica and largely crystalline hafnia", "design": {"dopant": "Pb", "codopant": "Ta", "share": 25}, "added_cations_1e14_per_cm2": {"Pb": 5.44, "Ta": 1.81}, "method": "Learned potentials made this structure. NEP89 quenched the two films, and PET-MAD relaxed them, and then, with every mass set to 25 u, melted the middle of the stack at 5000 K, held it at 3200 K for 4.5 ps, cooled it to 1400 K in 9 ps and then to 100 K, and relaxed it. r²SCAN at 500 eV (PAW, Γ point, dipole correction) then relaxed it for up to 12 steps, towards 0.12 eV/Å. Atoms tagged 0 stayed where the potentials put them, and those tagged 2 moved as one body. The undoped stacks' and crystalline oxides' values were calculated beforehand in the DFT code, with the same PAW files. A threshold shift is the vacuum step of a blank, which is the same stack with a layer of HfO₂, less this stack's.", "check_against_measurements": "This method missed its check: for six elements, differences between mean shifts were 0.32 V off, where 0.25 was allowed and predicting no change gives 0.44. That supports a large change's direction, and not its size. The other quantities are unchecked. No measured shift was compared for Pb.", "limits": "There is no silicon channel, gate metal or fixed charge, and the layer was put at the interface by hand. The potentials have no explicit long-range electrostatics. PET-MAD's energies favour large dipoles more than r²SCAN's do, so it probably exaggerates differences between layers. The slab's free faces can set its gap. The melt's height is fixed by an assumed volume for each oxide, which the added thickness mostly repeats.", "note": "This is one small glass. Its step scatters from glass to glass by 0.6 to 1.2 V, depending on the layer, so only the mean of many is a prediction. A state's shares are as the DFT code divides it among the atoms, and another division would give other shares.", "zero_of_the_shifts": "The blank only adds HfO₂ to HfO₂, which should shift nothing, yet its vacuum step lies 0.26 ± 0.05 V from that of the stack with no layer, for an unknown cause. So the zero of these shifts is unsure by about that much, and those from the blank were mostly more negative than the measured ones.", "threshold_shift_of_all_cells_V": {"mean": -0.718, "standard_error": 0.073, "cells": 128, "mean_from_the_stack_with_no_layer": -0.453}, "r2SCAN": {"vacuum_step_hafnia_less_silica_eV": -1.194, "slab_gap_eV": 3.589, "highest_filled_state_shares": {"Si": 0.0, "O": 0.93, "Hf": 0.07, "Pb": 0.0, "Ta": 0.0}, "lowest_empty_state_shares": {"Si": 0.01, "O": 0.43, "Hf": 0.05, "Pb": 0.47, "Ta": 0.05}, "threshold_shift_V": -1.111, "largest_force_left_eV_per_angstrom": 0.073, "dopants": {"Pb": {"effective_coordination_number": 3.58, "oxygen_bond_angstrom": 2.362, "share_of_its_oxygens_on_Si": 0.35, "share_of_its_oxygens_on_Hf": 0.65}, "Ta": {"effective_coordination_number": 4.9, "oxygen_bond_angstrom": 1.943, "share_of_its_oxygens_on_Si": 0.64, "share_of_its_oxygens_on_Hf": 0.18}}, "Si_O_Si_bridges": 42, "oxygens_on_one_Si": 12, "O_O_bonds": 0}, "structure_from_the_learned_potentials": {"cell_angstrom": [10.5, 10.5, 30.0], "elements": "Si O Si Si Si O O Si O O Si O O O O O Si O Si O O O O Si O Si Si O O O O Si O O O Si Si Si O O O Si Si Si Si O Si O O O O O O Si O O Si O O O O O O O O O Si O O Si O O Hf Hf O O O O Hf O Hf O O O O O O O Hf O O O O Hf Hf O O O Hf Hf O O Hf Hf O O O Hf O O O O O O O Hf Hf O Hf O O O O O O O O Hf O Hf O Hf Hf O O Hf O Hf O Hf O Hf Hf O O O O O Pb Pb O O Pb Pb O O Ta O O Ta O Pb Pb", "tags": "0001010000011000011101010110001101000011101101101010110000110100111010112122212111221112112122221221222122112211222122111122111212112112212211111111111111111111111", "positions_angstrom": [[4.517, 4.554, 6.363], [3.075, 4.313, 7.057], [4.161, 9.939, 6.381], [7.798, 7.627, 12.473], [8.043, 7.101, 6.446], [4.363, 0.703, 10.376], [4.951, 3.144, 5.707], [3.866, 0.668, 8.861], [1.1, 3.578, 8.723], [8.564, 9.489, 8.812], [5.426, 1.963, 6.724], [8.336, 10.454, 11.238], [7.5, 0.902, 14.464], [9.339, 2.092, 8.452], [1.422, 2.11, 6.616], [8.844, 5.83, 5.85], [1.598, 0.598, 7.197], [3.05, 1.728, 16.384], [3.636, 2.941, 15.46], [8.501, 7.882, 11.024], [9.036, 8.365, 6.508], [3.774, 6.48, 11.606], [6.899, 2.22, 7.289], [8.888, 5.201, 14.09], [2.257, 0.732, 8.675], [5.199, 7.052, 11.085], [9.049, 9.302, 10.394], [7.51, 6.721, 7.944], [4.508, 1.939, 8.078], [8.569, 0.456, 6.555], [1.442, 7.697, 12.404], [1.218, 9.246, 11.927], [5.689, 4.797, 7.47], [2.348, 5.421, 13.398], [2.621, 10.382, 6.161], [6.006, 6.187, 8.242], [9.541, 4.578, 6.565], [8.461, 1.982, 7.07], [5.019, 8.638, 10.782], [5.664, 6.176, 9.81], [0.191, 9.297, 10.648], [9.264, 9.726, 7.345], [2.814, 6.931, 12.878], [1.473, 5.096, 14.736], [1.624, 3.633, 7.17], [4.743, 3.93, 16.106], [0.564, 1.362, 13.273], [5.227, 0.574, 5.909], [6.358, 6.869, 12.213], [0.638, 4.596, 6.306], [9.598, 1.867, 12.773], [5.017, 7.252, 7.522], [0.609, 10.214, 13.086], [4.332, 9.955, 11.436], [9.304, 4.631, 8.199], [4.519, 5.859, 5.372], [5.155, 7.275, 5.895], [0.322, 10.137, 7.389], [7.875, 4.821, 15.348], [2.755, 9.734, 11.657], [6.736, 7.377, 5.511], [10.435, 4.82, 14.353], [4.384, 8.617, 5.474], [4.37, 9.854, 8.02], [8.671, 6.673, 13.44], [9.548, 3.458, 10.633], [8.71, 2.946, 11.954], [8.979, 3.137, 6.048], [3.666, 7.724, 13.94], [10.008, 3.449, 9.084], [1.643, 2.072, 12.342], [8.407, 4.243, 12.867], [3.714, 2.92, 23.107], [1.833, 6.355, 20.474], [8.958, 1.51, 22.622], [3.716, 1.548, 24.582], [1.967, 4.038, 22.805], [6.09, 5.878, 18.465], [0.216, 2.924, 23.103], [7.092, 0.048, 20.878], [5.427, 1.361, 20.589], [7.118, 2.497, 20.989], [5.463, 1.51, 22.621], [3.712, 6.808, 24.553], [0.088, 5.211, 20.797], [0.043, 7.823, 20.825], [0.288, 0.263, 20.807], [1.969, 9.295, 22.793], [5.648, 6.288, 20.423], [4.121, 2.626, 13.965], [7.215, 4.369, 24.626], [9.083, 5.788, 18.523], [3.711, 4.366, 24.628], [0.218, 8.178, 23.074], [5.463, 5.516, 24.191], [8.963, 4.035, 22.811], [1.99, 0.032, 18.821], [3.721, 9.604, 24.612], [8.968, 0.254, 24.199], [0.431, 9.313, 19.445], [5.463, 4.036, 22.816], [0.217, 4.368, 24.62], [7.218, 8.175, 23.078], [0.168, 6.472, 17.24], [0.214, 6.808, 24.545], [5.46, 6.763, 22.599], [3.769, 2.623, 20.913], [8.851, 6.26, 20.585], [5.472, 9.293, 22.796], [1.967, 6.768, 22.595], [10.329, 0.868, 17.151], [2.287, 8.117, 19.675], [7.212, 1.55, 24.583], [0.219, 9.606, 24.612], [0.217, 1.549, 24.573], [8.834, 1.19, 20.553], [3.719, 8.176, 23.075], [7.212, 6.808, 24.554], [7.378, 6.4, 16.98], [0.197, 8.367, 17.643], [5.805, 6.637, 15.75], [8.983, 2.556, 19.053], [8.959, 6.765, 22.596], [7.221, 9.605, 24.617], [7.387, 8.349, 17.505], [3.721, 5.759, 20.489], [8.917, 10.001, 19.198], [1.966, 5.516, 24.184], [1.615, 2.593, 18.687], [7.212, 2.922, 23.108], [0.318, 2.699, 20.959], [6.96, 9.237, 19.349], [8.964, 5.516, 24.186], [3.89, 8.472, 17.187], [7.265, 5.207, 20.878], [5.47, 0.254, 24.2], [1.971, 1.512, 22.62], [0.081, 3.813, 19.253], [8.967, 9.293, 22.794], [1.97, 0.254, 24.198], [5.144, 8.185, 19.793], [2.065, 1.418, 20.439], [3.734, 9.424, 18.932], [1.353, 5.518, 18.648], [7.424, 7.793, 20.756], [10.44, 3.635, 17.009], [7.264, 2.206, 11.855], [7.528, 9.003, 13.262], [3.956, 6.048, 17.338], [9.128, 9.285, 16.107], [9.143, 6.905, 16.035], [2.162, 3.789, 15.438], [5.766, 4.836, 14.254], [8.417, 2.395, 16.845], [3.716, 0.1, 20.722], [5.521, 0.17, 18.806], [7.181, 0.432, 12.769], [5.277, 0.024, 12.623], [1.559, 6.284, 15.802], [1.121, 2.104, 16.719], [0.671, 1.678, 14.853], [5.014, 8.85, 15.313], [3.425, 3.097, 11.939]]}, "structure_after_r2SCAN": {"cell_angstrom": [10.5, 10.5, 30.0], "elements": "Si O Si Si Si O O Si O O Si O O O O O Si O Si O O O O Si O Si Si O O O O Si O O O Si Si Si O O O Si Si Si Si O Si O O O O O O Si O O Si O O O O O O O O O Si O O Si O O Hf Hf O O O O Hf O Hf O O O O O O O Hf O O O O Hf Hf O O O Hf Hf O O Hf Hf O O O Hf O O O O O O O Hf Hf O Hf O O O O O O O O Hf O Hf O Hf Hf O O Hf O Hf O Hf O Hf Hf O O O O O Pb Pb O O Pb Pb O O Ta O O Ta O Pb Pb", "tags": "0001010000011000011101010110001101000011101101101010110000110100111010112122212111221112112122221221222122112211222122111122111212112112212211111111111111111111111", "positions_angstrom": [[4.517, 4.554, 6.363], [3.075, 4.313, 7.057], [4.161, 9.939, 6.381], [7.811, 7.606, 12.405], [8.043, 7.101, 6.446], [4.387, 0.703, 10.365], [4.951, 3.144, 5.707], [3.866, 0.668, 8.861], [1.1, 3.578, 8.723], [8.564, 9.489, 8.812], [5.426, 1.963, 6.724], [8.429, 10.446, 11.25], [7.595, 0.874, 14.399], [9.339, 2.092, 8.452], [1.422, 2.11, 6.616], [8.844, 5.83, 5.85], [1.598, 0.598, 7.197], [3.135, 1.786, 16.363], [3.695, 2.991, 15.423], [8.487, 7.872, 10.952], [9.036, 8.365, 6.508], [3.766, 6.496, 11.532], [6.899, 2.22, 7.289], [8.913, 5.209, 14.031], [2.257, 0.732, 8.675], [5.205, 7.058, 11.055], [9.08, 9.286, 10.371], [7.51, 6.721, 7.944], [4.508, 1.939, 8.078], [8.569, 0.456, 6.555], [1.441, 7.672, 12.373], [1.244, 9.213, 11.871], [5.689, 4.797, 7.47], [2.375, 5.394, 13.325], [2.621, 10.382, 6.161], [6.006, 6.187, 8.242], [9.541, 4.578, 6.565], [8.461, 1.982, 7.07], [5.071, 8.644, 10.739], [5.674, 6.155, 9.804], [0.221, 9.249, 10.591], [9.264, 9.726, 7.345], [2.824, 6.913, 12.823], [1.492, 5.103, 14.668], [1.624, 3.633, 7.17], [4.779, 4.009, 16.06], [0.676, 1.346, 13.2], [5.227, 0.574, 5.909], [6.36, 6.864, 12.184], [0.638, 4.596, 6.306], [9.715, 1.91, 12.756], [5.017, 7.252, 7.522], [0.652, 10.196, 13.022], [4.356, 9.942, 11.404], [9.304, 4.631, 8.199], [4.519, 5.859, 5.372], [5.155, 7.275, 5.895], [0.322, 10.137, 7.389], [7.897, 4.909, 15.302], [2.786, 9.67, 11.584], [6.736, 7.377, 5.511], [10.46, 4.809, 14.27], [4.384, 8.617, 5.474], [4.37, 9.854, 8.02], [8.725, 6.646, 13.31], [9.566, 3.476, 10.63], [8.756, 2.925, 11.951], [8.979, 3.137, 6.048], [3.7, 7.698, 13.869], [10.008, 3.449, 9.084], [1.764, 1.978, 12.224], [8.391, 4.198, 12.872], [3.732, 3.1, 22.939], [1.837, 6.546, 20.31], [8.975, 1.689, 22.454], [3.734, 1.727, 24.414], [1.985, 4.217, 22.637], [6.116, 6.032, 18.338], [0.233, 3.103, 22.935], [7.092, 0.21, 20.726], [5.452, 1.547, 20.414], [7.134, 2.664, 20.807], [5.481, 1.689, 22.453], [3.73, 6.987, 24.384], [0.1, 5.379, 20.64], [0.058, 7.997, 20.651], [0.315, 0.426, 20.646], [1.987, 9.474, 22.625], [5.674, 6.471, 20.286], [4.167, 2.658, 13.929], [7.233, 4.548, 24.458], [9.105, 5.921, 18.352], [3.729, 4.545, 24.46], [0.236, 8.357, 22.906], [5.481, 5.695, 24.023], [8.981, 4.214, 22.643], [2.005, 0.219, 18.633], [3.738, 9.783, 24.444], [8.985, 0.433, 24.031], [0.444, 9.498, 19.27], [5.48, 4.215, 22.647], [0.235, 4.548, 24.452], [7.235, 8.354, 22.91], [0.191, 6.638, 17.099], [0.232, 6.987, 24.377], [5.478, 6.942, 22.431], [3.786, 2.796, 20.754], [8.873, 6.428, 20.429], [5.49, 9.472, 22.628], [1.985, 6.947, 22.427], [10.336, 0.955, 17.04], [2.299, 8.316, 19.534], [7.23, 1.729, 24.415], [0.237, 9.785, 24.444], [0.234, 1.728, 24.404], [8.844, 1.346, 20.4], [3.737, 8.355, 22.907], [7.23, 6.988, 24.386], [7.431, 6.533, 16.876], [0.226, 8.527, 17.478], [5.849, 6.74, 15.649], [9.004, 2.712, 18.904], [8.977, 6.944, 22.428], [7.239, 9.784, 24.449], [7.428, 8.494, 17.355], [3.733, 5.967, 20.32], [8.924, 10.175, 19.061], [1.984, 5.695, 24.016], [1.657, 2.766, 18.568], [7.23, 3.101, 22.94], [0.335, 2.871, 20.8], [6.973, 9.413, 19.192], [8.982, 5.695, 24.018], [3.905, 8.583, 17.06], [7.293, 5.386, 20.748], [5.488, 0.433, 24.032], [1.988, 1.691, 22.452], [0.102, 3.97, 19.1], [8.985, 9.472, 22.626], [1.988, 0.433, 24.029], [5.159, 8.368, 19.655], [2.091, 1.584, 20.291], [3.754, 9.6, 18.77], [1.372, 5.681, 18.493], [7.439, 7.959, 20.586], [10.486, 3.687, 16.863], [7.329, 2.16, 11.812], [7.548, 8.973, 13.214], [3.983, 6.163, 17.258], [9.157, 9.407, 15.886], [9.181, 7.024, 15.864], [2.208, 3.823, 15.391], [5.766, 4.931, 14.206], [8.467, 2.477, 16.704], [3.733, 0.27, 20.553], [5.543, 0.335, 18.633], [7.205, 0.403, 12.725], [5.287, 0.009, 12.601], [1.566, 6.346, 15.666], [1.186, 2.149, 16.649], [0.839, 1.662, 14.77], [5.036, 8.91, 15.188], [3.496, 3.122, 11.897]]}, "run_times": ["melt and quench of 2 cells with the learned potential PET-MAD, 64 runs (163 atoms): 2,686 to 6,185 s each on 4 vCPUs (AMD EPYC).", "r²SCAN relaxation, 128 runs (163 atoms): 104 to 767 s each on 16 vCPUs (AMD EPYC, Intel Xeon).", "HSE06 single point, 4 runs (163 atoms): 394 to 766 s each on 16 vCPUs (AMD EPYC, Intel Xeon)."]}